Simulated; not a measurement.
{"formula": "Ni2PtAl3", "space_group": "P-3m1", "property": "relaxed structure and formation energy", "method": {"name": "r²SCAN", "program": "dft", "known_error": "On alloys and other crystals with few anions or none in our tests, it missed measured formation enthalpies by 0.05 eV per atom and volumes by 1.5% on average. Its competing phases and elements may have used any of our builds. Put on one zero, their energies agreed within 0.13 meV per atom in nine of ten, but about one magnetic run in fifty ended in another state."}, "notes": ["A learned potential took the relaxation's first steps, and DFT finished it. No distortion of lower symmetry was looked for, except any that an order of spins or orbitals brings, so the crystal may be unstable against one.", "The values with spin–orbit coupling rest on a further run, with no atom moved. All the others leave it out.", "The hull is built from a list of measured and predicted phases of these elements, in the same method. Most of those were relaxed by a learned potential and then loosely by DFT, which in a few left the potential's cell as it was.", "In our tests the cohesive energies of 22 transition metals missed by 0.4 eV per atom on average, and a compound carries its elements' errors in proportion.", "The states at the Fermi level are averaged over about 0.1 eV.", "A label such as Ni1 counts that element's sites, in the structure's order.", "The formation energy is relative to ferromagnetic fcc Ni, fcc Pt and fcc Al."], "values": {"formation_energy_eV_per_atom": -0.788, "energy_above_hull_meV_per_atom": 33, "cohesive_energy_eV_per_atom": 5.08, "band_gap_eV": 0.0, "states_at_fermi_level_per_eV_per_atom": 0.38, "unenhanced_sommerfeld_coefficient_mJ_per_K2_per_mol_of_atoms": 0.89, "density_g_per_cm3": 8.57, "volume_Å3_per_atom": 12.7, "magnetic_order": "none", "formation_energy_with_spin_orbit_eV_per_atom": -0.779, "band_gap_with_spin_orbit_eV": 0.0, "states_at_fermi_level_with_spin_orbit_per_eV_per_atom": 0.38, "dimensions_of_bonding": 3, "is_polar": false, "nearest_neighbours_Å": {"Ni–Al": 2.44, "Pt–Al": 2.55}, "neighbours": {"Ni1": "8 Al (2 at 2.45 and 6 at 2.52 Å) and 6 Ni at 2.92 Å", "Ni2": "8 Al (6 at 2.54 and 2 at 2.65 Å) and 6 Pt at 2.96 Å", "Ni3": "8 Al at 2.44 to 2.59 Å, 3 Ni at 2.92 Å and 3 Pt at 2.94 Å", "Pt": "8 Al at 2.55 to 2.60 Å and 6 Ni (3 at 2.94 and 3 at 2.96 Å)", "Al1": "5 Ni (1 at 2.45, 3 at 2.52 and 1 at 2.65 Å), 3 Pt at 2.57 Å and 6 Al (3 at 2.92 and 3 at 3.00 Å)", "Al2": "4 Ni (3 at 2.54 and 1 at 2.59 Å), 4 Pt (3 at 2.55 and 1 at 2.58 Å) and 6 Al (3 at 2.94 and 3 at 3.00 Å)", "Al3": "7 Ni (1 at 2.44, 3 at 2.52 and 3 at 2.56 Å), 1 Pt at 2.60 Å and 6 Al (3 at 2.85 and 3 at 2.92 Å)"}, "lowest_mixture_of_other_formulas": [{"formula": "NiAl", "space_group": "Pm-3m", "share_of_atoms": 0.667, "formation_energy_eV_per_atom": -0.676, "structure_is_from": "the Materials Project"}, {"formula": "PtAl", "space_group": "P2_13", "share_of_atoms": 0.333, "formation_energy_eV_per_atom": -1.11, "structure_is_from": "the Materials Project"}], "energy_above_that_mixture_meV_per_atom": 33}, "structure": {"cell": {"a": 4.153, "c": 10.204}, "sites": [["Ni", "1a", 0, 0, 0], ["Ni", "1b", 0, 0, 0.5], ["Ni", "2d", "1/3", "2/3", 0.1635], ["Pt", "2d", "1/3", "2/3", 0.6695], ["Al", "2c", 0, 0, 0.2399], ["Al", "2d", "1/3", "2/3", 0.4169], ["Al", "2d", "1/3", "2/3", 0.9242]], "relaxed_in": "r²SCAN", "before_relaxation": {"source": "a calculated one from the Alexandria database", "space_group": "P-3m1", "cell": {"a": 4.19, "c": 10.313}, "sites": [["Ni", "1a", 0, 0, 0], ["Ni", "1b", 0, 0, 0.5], ["Ni", "2d", "1/3", "2/3", 0.163], ["Pt", "2d", "1/3", "2/3", 0.6693], ["Al", "2c", 0, 0, 0.24], ["Al", "2d", "1/3", "2/3", 0.4171], ["Al", "2d", "1/3", "2/3", 0.9241]]}}, "notes_on_the_results": {"notes": ["Another structure of this formula, one from the Materials Project in space group P4/mmm, lies 15 meV per atom above the crystal.", "The relaxed crystal is itself among the listed phases, one from Alexandria.", "No lower state came from starting with parallel or opposed spins."]}, "run_times": {"relaxation_and_ground_state": ["The learned potential PET-OMat, first guess at the structure, which DFT may not use (12 atoms): 11 s on 4 vCPUs (AMD EPYC).", "r²SCAN single point, 9 runs (12 atoms): from 5 s (243 k-points, light settings) to 21 s (243 k-points, spin-polarised, light settings) on 4 vCPUs (AMD EPYC), summing to 1.8 min.", "r²SCAN single point, 4 runs (24 atoms, 144 k-points, spin-polarised, light settings): 10 to 26 s each on 16 vCPUs (AMD EPYC), summing to 69 s.", "r²SCAN relaxation (12 atoms, 243 k-points, 5 steps): 9 s on 16 vCPUs (AMD EPYC).", "r²SCAN single point with band energies (12 atoms, 400 k-points, bands at 192 k-points): 11 s on 16 vCPUs (AMD EPYC).", "r²SCAN single point with density of states (12 atoms, 144 k-points, 1,152-point k-mesh for the density of states): 9 s on 16 vCPUs (AMD EPYC).", "r²SCAN+SOC single point with density of states (12 atoms, 144 k-points, 1,152-point k-mesh for the density of states): 20 s on 16 vCPUs (AMD EPYC).", "Together these used 39 vCPU-minutes."]}}